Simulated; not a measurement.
{"material": "Mg₀.₁₈₇₅Zn₀.₈₁₂₅O/Mg₀.₁₂₅Cd₀.₁₂₅Zn₀.₇₅O on ZnO(10−10)", "family": "junctions of wurtzite nitrides and oxides", "design": {"substrate": "ZnO", "face": "10-10", "first": "Mg0.1875Zn0.8125O", "second": "Mg0.125Cd0.125Zn0.75O"}, "junction": "Mg₀.₁₈₇₅Zn₀.₈₁₂₅O/Mg₀.₁₂₅Cd₀.₁₂₅Zn₀.₇₅O on ZnO(10−10)", "substrate": "ZnO", "face": "10-10", "method": "VASP. Each layer is strained to the substrate's lattice and relaxed in r²SCAN+rVV10. Its band edges are HSE06's, plus the shift that spin–orbit coupling gives the valence edge in r²SCAN. A superlattice of the two, relaxed in r²SCAN, lines them up. An alloy's conduction edge is the centre of its lowest unfolded valley.", "check_against_measurements": {"summary": "Against ten measured wurtzite junctions, all with GaN or ZnO as one side, changes in the barrier for holes were worse than predicting none. That comes from ScAlN on GaN, which missed a second-hand value (Jin et al., 2020, as quoted by Lonergan et al., 2026) by 0.79 eV. Our DFT code gives the same barrier within 0.01, and the cause is unchecked. Scandium was left out of these rules after that was seen. The other nine missed by 0.07 on average, where their measured barriers average only 0.11 and none is over 0.25, so they miss the bar too. Of four barriers for electrons, two came out at about half the measured value, and one at over twice it. Larger barriers are unchecked, and the gaps weren't scored.", "properties": {"barrier for electrons": {"bar": "missed, with only four measured junctions against the six needed, which were 0.18 eV off on barriers that average 0.33", "least_change_taken_as_resolved": "0.35 eV"}, "barrier for holes": {"bar": "missed, with an error in a change of 0.25 eV, or 0.09 without one junction with scandium, where predicting no change has 0.17 and the bar is half of that", "least_change_taken_as_resolved": "0.35 eV"}}, "failed": {"barrier for holes, counting one junction with scandium, which was then left out of the family": "an error in a change of 0.25 eV, against a bar of 0.09 and 0.17 for predicting no change"}}, "limits": "The atoms are at rest and the interfaces abrupt. Each layer is taken as coherent and uniform, whether or not it could be grown so. This method's gaps are mostly too small, by up to about 0.3 eV in cubic III–V compounds, 0.5 in cubic II–VI ones and 0.9 in ZnO, so it can close a narrow gap that is really open. An alloy's small cell can split its top valence bands without any strain, which lifts its valence edge. The small cell also mixes the valleys, so the conduction edge can lie 0.3 eV above the cell's lowest level, and is then uncertain by about 0.1.", "definition": "A barrier is the step in energy that a carrier meets in passing from the first layer into the second, as the mean of the superlattice's two interfaces. For electrons it is the second layer's conduction edge less the first's, and for holes the first layer's valence edge less the second's.", "barriers_eV": {"HSE06": {"electrons": -0.348, "holes": -0.088}, "HSE06 with spin–orbit coupling": {"electrons": -0.348, "holes": -0.073}}, "alignment_as_calculated": "of type I, with both carriers in the second layer, though its smaller barrier is near enough to zero for the method's error to change the type", "first_layer": {"material": "Mg0.1875Zn0.8125O", "cell": "one special quasirandom structure of 32 atoms", "unstrained_a_by_Vegards_law_A": 3.229, "mean_strain_in_plane_percent": 0.01, "strain_along_growth_axis_percent": 0.04, "mean_tensile_stress_in_plane_GPa": 0.3, "mean_bond_lengths_A": {"Mg–O": 1.96, "Zn–O": 1.973}, "band_gap_eV": {"HSE06": 2.864, "HSE06 with spin–orbit coupling": 2.844}, "HSE06_valleys_above_conduction_edge_eV": {"Γ": [0.0], "U": [4.61, 4.59, 4.61], "M": [5.2, 5.17, 5.2], "K": [6.38]}, "r2SCAN_splitting_of_top_two_valence_bands_by_strain_and_the_cells_low_symmetry_eV": 0.035, "structure_before_relaxing": {"cell_A": [[10.428, 0.0, 0.0], [0.0, 6.456, 0.0], [0.0, -3.228, 5.592]], "symbols": ["Mg", "O", "Zn", "O", "Zn", "O", "Zn", "O", "Mg", "O", "Zn", "O", "Zn", "O", "Mg", "O", "Zn", "O", "Zn", "O", "Zn", "O", "Zn", "O", "Zn", "O", "Zn", "O", "Zn", "O", "Zn", "O"], "positions_A": [[1.304, 0.0, 1.864], [3.259, 0.0, 1.864], [3.91, 1.614, 0.932], [0.652, 1.614, 0.932], [1.304, -1.614, 4.66], [3.259, -1.614, 4.66], [3.91, 0.0, 3.728], [0.652, 0.0, 3.728], [1.304, 3.228, 1.864], [3.259, 3.228, 1.864], [3.91, 4.842, 0.932], [0.652, 4.842, 0.932], [1.304, 1.614, 4.66], [3.259, 1.614, 4.66], [3.91, 3.228, 3.728], [0.652, 3.228, 3.728], [6.518, 0.0, 1.864], [8.473, 0.0, 1.864], [9.124, 1.614, 0.932], [5.866, 1.614, 0.932], [6.518, -1.614, 4.66], [8.473, -1.614, 4.66], [9.124, 0.0, 3.728], [5.866, 0.0, 3.728], [6.518, 3.228, 1.864], [8.473, 3.228, 1.864], [9.124, 4.842, 0.932], [5.866, 4.842, 0.932], [6.518, 1.614, 4.66], [8.473, 1.614, 4.66], [9.124, 3.228, 3.728], [5.866, 3.228, 3.728]]}, "structure_after_relaxing": {"cell_A": [[10.428, 0.0, 0.0], [0.0, 6.456, 0.0], [0.0, -3.228, 5.595]], "symbols": ["Mg", "O", "Zn", "O", "Zn", "O", "Zn", "O", "Mg", "O", "Zn", "O", "Zn", "O", "Mg", "O", "Zn", "O", "Zn", "O", "Zn", "O", "Zn", "O", "Zn", "O", "Zn", "O", "Zn", "O", "Zn", "O"], "positions_A": [[1.278, 0.0, 1.862], [3.251, -0.0, 1.867], [3.898, 1.625, 0.942], [0.667, 1.613, 0.946], [1.291, -1.607, 4.681], [3.275, -1.62, 4.666], [3.895, -0.0, 3.735], [0.668, 0.0, 3.725], [1.274, 3.228, 1.859], [3.245, 3.228, 1.883], [3.898, 4.831, 0.942], [0.667, 4.843, 0.946], [1.291, 1.608, 4.681], [3.275, 1.62, 4.666], [3.889, 3.228, 3.732], [0.682, 3.228, 3.728], [6.509, 0.0, 1.858], [8.491, 0.0, 1.859], [9.119, 1.613, 0.917], [5.88, 1.617, 0.929], [6.505, -1.619, 4.654], [8.482, -1.616, 4.653], [9.117, -0.0, 3.729], [5.877, -0.0, 3.723], [6.519, 3.228, 1.869], [8.499, 3.228, 1.862], [9.119, 4.843, 0.917], [5.88, 4.839, 0.929], [6.505, 1.619, 4.654], [8.482, 1.616, 4.653], [9.131, 3.228, 3.732], [5.857, 3.228, 3.723]]}}, "second_layer": {"material": "Mg0.125Cd0.125Zn0.75O", "cell": "one special quasirandom structure of 32 atoms", "unstrained_a_by_Vegards_law_A": 3.275, "mean_strain_in_plane_percent": -1.43, "strain_along_growth_axis_percent": 1.7, "mean_tensile_stress_in_plane_GPa": -2.0, "mean_bond_lengths_A": {"Cd–O": 2.155, "Mg–O": 1.957, "Zn–O": 1.974}, "band_gap_eV": {"HSE06": 2.428, "HSE06 with spin–orbit coupling": 2.423}, "HSE06_valleys_above_conduction_edge_eV": {"Γ": [0.0], "U": [4.64, 4.7, 4.68], "M": [5.04, 5.16, 5.06], "K": [6.53]}, "r2SCAN_splitting_of_top_two_valence_bands_by_strain_and_the_cells_low_symmetry_eV": 0.091, "structure_before_relaxing": {"cell_A": [[10.428, 0.0, 0.0], [0.0, 6.456, 0.0], [0.0, -3.228, 5.722]], "symbols": ["Mg", "O", "Cd", "O", "Cd", "O", "Zn", "O", "Zn", "O", "Zn", "O", "Zn", "O", "Zn", "O", "Zn", "O", "Zn", "O", "Zn", "O", "Zn", "O", "Zn", "O", "Mg", "O", "Zn", "O", "Zn", "O"], "positions_A": [[1.304, 0.0, 1.907], [3.259, 0.0, 1.907], [3.91, 1.614, 0.954], [0.652, 1.614, 0.954], [1.304, -1.614, 4.768], [3.259, -1.614, 4.768], [3.91, 0.0, 3.814], [0.652, 0.0, 3.814], [1.304, 3.228, 1.907], [3.259, 3.228, 1.907], [3.91, 4.842, 0.954], [0.652, 4.842, 0.954], [1.304, 1.614, 4.768], [3.259, 1.614, 4.768], [3.91, 3.228, 3.814], [0.652, 3.228, 3.814], [6.518, 0.0, 1.907], [8.473, 0.0, 1.907], [9.124, 1.614, 0.954], [5.866, 1.614, 0.954], [6.518, -1.614, 4.768], [8.473, -1.614, 4.768], [9.124, 0.0, 3.814], [5.866, 0.0, 3.814], [6.518, 3.228, 1.907], [8.473, 3.228, 1.907], [9.124, 4.842, 0.954], [5.866, 4.842, 0.954], [6.518, 1.614, 4.768], [8.473, 1.614, 4.768], [9.124, 3.228, 3.814], [5.866, 3.228, 3.814]]}, "structure_after_relaxing": {"cell_A": [[10.428, 0.0, 0.0], [0.0, 6.456, 0.0], [0.0, -3.228, 5.769]], "symbols": ["Mg", "O", "Cd", "O", "Cd", "O", "Zn", "O", "Zn", "O", "Zn", "O", "Zn", "O", "Zn", "O", "Zn", "O", "Zn", "O", "Zn", "O", "Zn", "O", "Zn", "O", "Mg", "O", "Zn", "O", "Zn", "O"], "positions_A": [[1.211, -0.015, 1.96], [3.169, -0.1, 2.019], [3.969, 1.621, 0.999], [0.59, 1.609, 1.102], [1.256, -1.619, 4.836], [3.431, -1.605, 4.698], [3.939, 0.037, 3.809], [0.582, 0.123, 3.783], [1.221, 3.255, 1.937], [3.191, 3.352, 2.019], [3.87, 4.86, 0.968], [0.643, 4.858, 0.931], [1.291, 1.606, 4.832], [3.295, 1.618, 4.834], [3.932, 3.204, 3.821], [0.583, 3.092, 3.773], [6.561, -0.031, 1.929], [8.526, -0.047, 1.929], [9.039, 1.611, 0.973], [6.146, 1.61, 0.925], [6.548, -1.615, 4.763], [8.537, -1.622, 4.81], [9.056, 0.03, 3.833], [5.924, 0.008, 3.801], [6.545, 3.258, 1.929], [8.506, 3.255, 1.931], [9.105, 4.824, 0.925], [5.862, 4.844, 0.943], [6.476, 1.615, 4.821], [8.442, 1.608, 4.846], [9.055, 3.185, 3.824], [5.918, 3.219, 3.804]]}}, "superlattice_before_relaxing": {"cell_A": [[10.428, 0.0, 0.0], [0.0, 6.456, 0.0], [0.0, 0.0, 22.729]], "symbols": ["Mg", "O", "Zn", "O", "Zn", "O", "Zn", "O", "Mg", "O", "Zn", "O", "Zn", "O", "Mg", "O", "Zn", "O", "Zn", "O", "Zn", "O", "Zn", "O", "Zn", "O", "Zn", "O", "Zn", "O", "Zn", "O", "Mg", "O", "Zn", "O", "Zn", "O", "Zn", "O", "Mg", "O", "Zn", "O", "Zn", "O", "Mg", "O", "Zn", "O", "Zn", "O", "Zn", "O", "Zn", "O", "Zn", "O", "Zn", "O", "Zn", "O", "Zn", "O", "Mg", "O", "Cd", "O", "Cd", "O", "Zn", "O", "Zn", "O", "Zn", "O", "Zn", "O", "Zn", "O", "Zn", "O", "Zn", "O", "Zn", "O", "Zn", "O", "Zn", "O", "Mg", "O", "Zn", "O", "Zn", "O", "Mg", "O", "Cd", "O", "Cd", "O", "Zn", "O", "Zn", "O", "Zn", "O", "Zn", "O", "Zn", "O", "Zn", "O", "Zn", "O", "Zn", "O", "Zn", "O", "Zn", "O", "Mg", "O", "Zn", "O", "Zn", "O"], "positions_A": [[1.278, 0.0, 1.862], [3.251, 6.456, 1.867], [3.898, 1.625, 0.942], [0.667, 1.613, 0.946], [1.291, 4.849, 4.681], [3.275, 4.836, 4.666], [3.895, 6.456, 3.735], [0.668, 0.0, 3.725], [1.274, 3.228, 1.859], [3.245, 3.228, 1.883], [3.898, 4.831, 0.942], [0.667, 4.843, 0.946], [1.291, 1.608, 4.681], [3.275, 1.62, 4.666], [3.889, 3.228, 3.732], [0.682, 3.228, 3.728], [6.509, 0.0, 1.858], [8.491, 0.0, 1.859], [9.119, 1.613, 0.917], [5.88, 1.617, 0.929], [6.505, 4.837, 4.654], [8.482, 4.84, 4.653], [9.117, 6.456, 3.729], [5.877, 6.456, 3.723], [6.519, 3.228, 1.869], [8.499, 3.228, 1.862], [9.119, 4.843, 0.917], [5.88, 4.839, 0.929], [6.505, 1.619, 4.654], [8.482, 1.616, 4.653], [9.131, 3.228, 3.732], [5.857, 3.228, 3.723], [1.278, 3.228, 7.457], [3.251, 3.228, 7.462], [3.898, 4.853, 6.537], [0.667, 4.841, 6.541], [1.291, 1.621, 10.276], [3.275, 1.608, 10.261], [3.895, 3.228, 9.33], [0.668, 3.228, 9.32], [1.274, 0.0, 7.454], [3.245, 6.456, 7.478], [3.898, 1.603, 6.537], [0.667, 1.615, 6.541], [1.291, 4.836, 10.276], [3.275, 4.848, 10.261], [3.889, 6.456, 9.327], [0.682, 0.0, 9.323], [6.509, 3.228, 7.453], [8.491, 3.228, 7.454], [9.119, 4.841, 6.512], [5.88, 4.845, 6.524], [6.505, 1.609, 10.249], [8.482, 1.612, 10.249], [9.117, 3.228, 9.324], [5.877, 3.228, 9.318], [6.519, 0.0, 7.464], [8.499, 0.0, 7.457], [9.119, 1.615, 6.512], [5.88, 1.611, 6.524], [6.505, 4.847, 10.249], [8.482, 4.844, 10.249], [9.131, 6.456, 9.327], [5.857, 0.0, 9.318], [1.211, 6.441, 13.151], [3.169, 6.356, 13.21], [3.969, 1.621, 12.189], [0.59, 1.609, 12.292], [1.256, 4.837, 16.026], [3.431, 4.851, 15.888], [3.939, 0.037, 14.999], [0.582, 0.123, 14.973], [1.221, 3.255, 13.127], [3.191, 3.352, 13.21], [3.87, 4.86, 12.158], [0.643, 4.858, 12.121], [1.291, 1.606, 16.022], [3.295, 1.618, 16.024], [3.932, 3.204, 15.011], [0.583, 3.092, 14.963], [6.561, 6.425, 13.119], [8.526, 6.409, 13.12], [9.039, 1.611, 12.163], [6.146, 1.61, 12.115], [6.548, 4.841, 15.953], [8.537, 4.834, 16.001], [9.056, 0.03, 15.023], [5.924, 0.008, 14.991], [6.545, 3.258, 13.119], [8.506, 3.255, 13.121], [9.105, 4.824, 12.116], [5.862, 4.844, 12.133], [6.476, 1.615, 16.011], [8.442, 1.608, 16.036], [9.055, 3.185, 15.014], [5.918, 3.219, 14.994], [1.211, 3.213, 18.92], [3.169, 3.128, 18.979], [3.969, 4.849, 17.958], [0.59, 4.837, 18.061], [1.256, 1.609, 21.795], [3.431, 1.623, 21.657], [3.939, 3.265, 20.769], [0.582, 3.351, 20.742], [1.221, 0.027, 18.896], [3.191, 0.124, 18.979], [3.87, 1.632, 17.927], [0.643, 1.63, 17.89], [1.291, 4.834, 21.791], [3.295, 4.846, 21.793], [3.932, 6.432, 20.78], [0.583, 6.32, 20.733], [6.561, 3.197, 18.888], [8.526, 3.181, 18.889], [9.039, 4.839, 17.932], [6.146, 4.838, 17.884], [6.548, 1.613, 21.722], [8.537, 1.606, 21.77], [9.056, 3.258, 20.792], [5.924, 3.236, 20.76], [6.545, 0.03, 18.888], [8.506, 0.027, 18.891], [9.105, 1.596, 17.885], [5.862, 1.616, 17.902], [6.476, 4.843, 21.78], [8.442, 4.836, 21.805], [9.055, 6.413, 20.784], [5.918, 6.447, 20.763]]}, "superlattice_after_relaxing": {"cell_A": [[10.428, 0.0, 0.0], [0.0, 6.456, 0.0], [0.0, 0.0, 22.729]], "symbols": ["Mg", "O", "Zn", "O", "Zn", "O", "Zn", "O", "Mg", "O", "Zn", "O", "Zn", "O", "Mg", "O", "Zn", "O", "Zn", "O", "Zn", "O", "Zn", "O", "Zn", "O", "Zn", "O", "Zn", "O", "Zn", "O", "Mg", "O", "Zn", "O", "Zn", "O", "Zn", "O", "Mg", "O", "Zn", "O", "Zn", "O", "Mg", "O", "Zn", "O", "Zn", "O", "Zn", "O", "Zn", "O", "Zn", "O", "Zn", "O", "Zn", "O", "Zn", "O", "Mg", "O", "Cd", "O", "Cd", "O", "Zn", "O", "Zn", "O", "Zn", "O", "Zn", "O", "Zn", "O", "Zn", "O", "Zn", "O", "Zn", "O", "Zn", "O", "Zn", "O", "Mg", "O", "Zn", "O", "Zn", "O", "Mg", "O", "Cd", "O", "Cd", "O", "Zn", "O", "Zn", "O", "Zn", "O", "Zn", "O", "Zn", "O", "Zn", "O", "Zn", "O", "Zn", "O", "Zn", "O", "Zn", "O", "Mg", "O", "Zn", "O", "Zn", "O"], "positions_A": [[1.269, -0.025, 1.892], [3.241, 6.445, 1.853], [3.956, 1.615, 0.988], [0.592, 1.605, 1.115], [1.286, 4.843, 4.703], [3.27, 4.832, 4.636], [3.888, 6.457, 3.722], [0.661, -0.017, 3.748], [1.267, 3.239, 1.884], [3.239, 3.224, 1.875], [3.872, 4.825, 0.908], [0.685, 4.837, 0.909], [1.276, 1.605, 4.683], [3.266, 1.622, 4.653], [3.887, 3.225, 3.722], [0.673, 3.237, 3.746], [6.509, -0.027, 1.852], [8.482, -0.03, 1.855], [9.062, 1.606, 0.913], [5.934, 1.611, 0.916], [6.503, 4.833, 4.656], [8.476, 4.837, 4.666], [9.112, 6.449, 3.724], [5.871, 6.453, 3.718], [6.515, 3.246, 1.859], [8.487, 3.246, 1.856], [9.126, 4.836, 0.872], [5.855, 4.835, 0.886], [6.502, 1.618, 4.655], [8.48, 1.613, 4.662], [9.121, 3.228, 3.725], [5.85, 3.226, 3.716], [1.278, 3.234, 7.456], [3.245, 3.245, 7.425], [3.901, 4.855, 6.495], [0.656, 4.842, 6.554], [1.229, 1.626, 10.228], [3.199, 1.61, 10.061], [3.89, 3.261, 9.286], [0.657, 3.265, 9.308], [1.274, -0.004, 7.452], [3.241, 6.438, 7.446], [3.887, 1.602, 6.529], [0.664, 1.616, 6.554], [1.296, 4.836, 10.314], [3.291, 4.858, 10.3], [3.889, 6.433, 9.284], [0.67, -0.029, 9.311], [6.5, 3.229, 7.476], [8.479, 3.229, 7.473], [9.111, 4.842, 6.528], [5.88, 4.845, 6.532], [6.561, 1.612, 10.257], [8.533, 1.617, 10.278], [9.111, 3.255, 9.341], [5.875, 3.233, 9.353], [6.509, 0.003, 7.479], [8.485, 0.001, 7.477], [9.114, 1.616, 6.53], [5.871, 1.614, 6.531], [6.495, 4.855, 10.299], [8.471, 4.847, 10.314], [9.123, 6.436, 9.345], [5.855, 0.007, 9.346], [1.241, 6.476, 13.099], [3.189, 6.378, 13.212], [3.907, 1.636, 12.099], [0.679, 1.612, 12.105], [1.251, 4.841, 15.973], [3.431, 4.849, 15.911], [3.943, 0.033, 15.01], [0.593, 0.141, 14.918], [1.237, 3.234, 13.083], [3.204, 3.345, 13.216], [3.895, 4.864, 12.19], [0.632, 4.867, 12.16], [1.296, 1.602, 16.006], [3.297, 1.616, 16.034], [3.937, 3.202, 15.02], [0.592, 3.077, 14.921], [6.56, 6.447, 13.156], [8.532, 6.446, 13.123], [9.108, 1.627, 12.175], [6.083, 1.618, 12.167], [6.551, 4.844, 15.974], [8.548, 4.843, 15.994], [9.067, 0.039, 15.022], [5.929, 0.011, 15.024], [6.548, 3.25, 13.153], [8.518, 3.249, 13.127], [9.106, 4.841, 12.166], [5.885, 4.852, 12.191], [6.492, 1.617, 16.026], [8.46, 1.615, 16.039], [9.064, 3.191, 15.019], [5.924, 3.222, 15.024], [1.227, 3.208, 18.901], [3.176, 3.107, 19.01], [3.953, 4.85, 17.993], [0.617, 4.833, 18.035], [1.308, 1.599, 21.806], [3.49, 1.61, 21.825], [3.939, 3.216, 20.808], [0.587, 3.312, 20.724], [1.226, 0.027, 18.886], [3.194, 0.142, 19.015], [3.879, 1.63, 17.932], [0.65, 1.63, 17.875], [1.277, 4.822, 21.746], [3.274, 4.83, 21.747], [3.93, 6.449, 20.822], [0.583, 6.34, 20.727], [6.564, 3.196, 18.89], [8.532, 3.188, 18.869], [9.059, 4.845, 17.923], [6.134, 4.84, 17.897], [6.493, 1.603, 21.751], [8.488, 1.605, 21.75], [9.059, 3.237, 20.771], [5.921, 3.221, 20.752], [6.551, 0.03, 18.892], [8.516, 0.034, 18.869], [9.116, 1.605, 17.88], [5.869, 1.616, 17.909], [6.49, 4.831, 21.747], [8.457, 4.836, 21.752], [9.055, 6.434, 20.762], [5.914, 6.441, 20.756]]}, "run_times": ["r²SCAN+rVV10 relaxation of a strained layer in VASP, 2 runs (32 atoms): 1,807 to 2,321 s each on 16 vCPUs (AMD EPYC).", "r²SCAN and HSE06 levels of a strained layer in VASP, 2 runs (32 atoms): 2,990 to 4,693 s each on 16 vCPUs (AMD EPYC).", "r²SCAN levels of a strained layer, without and with spin–orbit coupling, in VASP, 2 runs (32 atoms): 489 to 1,149 s each on 16 vCPUs (AMD EPYC).", "r²SCAN relaxation of the superlattice in VASP (128 atoms): 3,059 s on 60 vCPUs (AMD EPYC)."]}